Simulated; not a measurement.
{"formula": "SrGa2S4", "space_group": "Fddd", "property": "relaxed structure and ground state", "method": {"name": "RPBE", "program": "dft", "in_general": "The crystal is relaxed with density functional theory in a plane-wave PAW code, using RPBE, a GGA functional, with spin. DFT starts from a learned potential's guess (PET-MAD or PET-OMat) where that lies near the starting structure, and from the starting structure too where the guess goes far. A few collinear magnetic orders are tried wherever a moment survives, and the relaxation keeps the starting symmetry unless such an order lowers it. All this is at 0 K, for perfectly ordered crystals, without zero-point energy, spin–orbit coupling, a Hubbard U or long-range dispersion forces."}, "values": {"volume_Å3_per_atom": 25.56, "density_g_per_cm3": 3.3, "formation_energy_eV_per_atom": -1.134, "band_gap_eV": 2.97, "least_direct_gap_eV": 3.0, "magnetic_order": "none"}, "structure": {"origin_choice": 2, "cell": {"a": 12.514, "b": 21.066, "c": 21.716}, "sites": [["Sr", "8a", 0.125, 0.125, 0.125], ["Sr", "8b", 0.125, 0.125, 0.625], ["Sr", "16g", 0.125, 0.125, 0.3734], ["Ga", "32h", 0.0867, 0.3029, 0.2499], ["Ga", "32h", 0.1228, 0.264, 0.7504], ["S", "32h", 0.0009, 0, 0.9197], ["S", "32h", 0.001, 0.2502, 0.6699], ["S", "32h", 0.0081, 0.3465, 0.4991], ["S", "32h", 0.016, 0.0754, 0.7509]], "relaxed_in": "RPBE", "starting_structure": "a calculated one from the Materials Project", "before_relaxation": {"space_group": "Fddd", "origin_choice": 2, "cell": {"a": 12.242, "b": 20.575, "c": 20.993}, "sites": [["Sr", "8a", 0.125, 0.125, 0.125], ["Sr", "8b", 0.125, 0.125, 0.625], ["Sr", "16g", 0.125, 0.125, 0.3733], ["Ga", "32h", 0.0857, 0.3034, 0.2499], ["Ga", "32h", 0.1235, 0.2628, 0.7504], ["S", "32h", 0.001, 0, 0.9179], ["S", "32h", 0.0011, 0.2503, 0.6683], ["S", "32h", 0.0061, 0.3452, 0.499], ["S", "32h", 0.0149, 0.0772, 0.751]]}}, "notes_on_the_results": {"notes": ["Relaxed SrGa₂S₄: space group Fddd, 56 atoms in the primitive cell, 25.56 Å³ per atom, 3.30 g/cm³", "Neighbours: Sr1, Sr2 and Sr3 have 8 S at 3.20 to 3.23 Å. Ga1 and Ga2 have 4 S at 2.29 to 2.34 Å [GaS₄, with angles of 96 to 124°]. S1 and S2 have 2 Ga at 2.33 to 2.34 Å (83 to 84° apart) and 2 Sr at 3.20 to 3.23 Å. S3 and S4 have 2 Ga at 2.29 to 2.34 Å (114 to 115° apart) and 2 Sr at 3.22 to 3.23 Å. The shortest Ga–Ga distance is 3.11 Å and Sr–Ga 4.00 Å.", "Formation energy: −1.134 eV per atom, from fcc Sr (space group Fm-3m, ferromagnetic in RPBE, unlike the real metal), α-Ga (space group Cmce) and orthorhombic S₈ (space group Fddd).", "Magnetism: no moments survive from a start with parallel spins.", "Band gap (RPBE): 2.97 eV, indirect, from a point near k = (0, 0.78, 0) to Γ. At their nearest, the two edges' k-points lie 0.23 Å⁻¹ apart. The least direct gap is 3.00 eV, at Γ. Here k is in the reciprocal axes of the conventional cell."]}, "run_times": {"this_calculation": ["The learned potential PET-MAD, first guess at the structure, which DFT may not use (56 atoms): 9 s on 4 vCPUs (AMD EPYC).", "RPBE single point, 2 runs (56 atoms): 12 s (3×3×3 k-mesh) and 21 s (2×2×2 k-mesh, spin-polarised) on 16 vCPUs.", "RPBE relaxation (56 atoms, 2×2×2 k-mesh, 6 steps): 17 s on 16 vCPUs (AMD EPYC).", "RPBE single point with band energies, 3 runs (56 atoms, 2×2×2 k-mesh): from 23 s (bands at 15 k-points) to 1.7 min (bands at 36 k-points) on 16 vCPUs, summing to 2.6 min.", "Together these used 55 vCPU-minutes."]}}